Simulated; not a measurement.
{"material": "CaGe2", "space_group": "P6_3mc (186)", "method": "Plane-wave PAW DFT in our DFT code, on a perfect, fully ordered crystal, which may really be disordered, or stable only at another pressure or temperature. The main method, r²SCAN, relaxed it at 0 K within its space group, and searched its primitive cell for a lower electronic or magnetic state. Its Fermi surface is in r²SCAN, PBEsol, LAK (the meta-GGA of Lebeda, Aschebrock and Kümmel), HSE06 and r²SCAN with spin–orbit coupling, all from that structure and any moments, with no further search. Spin–orbit coupling is left out unless it's named. The interpolated bands were cut into sheets at a row of energies, for a thermal mean at 295 K, and Chambers's formula was summed over the electrons' semiclassical orbits on them, without magnetic breakdown. Except in any section on phonons, the scattering isn't calculated. Every state is assumed to have either the same mean free path λ or the same relaxation time, whose size then cancels from the weak-field Hall coefficient.", "definitions": "The Hall tensor R is that of E = (R B) × J, and is negative for electrons. Its mean is a third of its trace. The Hall density is 1/|eR|, from that mean, and counts the carriers only for a single round pocket. ρλ is the resistivity times an equal path, and its mean is that of the mean conductivity. The Hall mobility is the size of the mean R over the mean resistivity, so in an anisotropic metal it mixes directions. It's left out where the anisotropy is extreme, or puts it above the mobility for every choice of axes. The ballistic conductance is per area of the named plane. x lies along a, y in the plane of a and b, and z at right angles to both.", "tests": "Our tests, as shares of a Hall tensor's largest component (or of 0.5e-10 m³/C, if that is more), for assumed scattering: in the main method, finer meshes and sheets moved about 4,000 metals' tensors at 0 K by a median 0.3%, about one in 100 by over 10%, and the worst by 56%. Our own sum over the triangles stands in for the orbits where the usual sheets failed, where ρλ differs over tenfold between directions, or where the tensors at 0 and 295 K lie very far apart. In PBEsol, VASP with BoltzTraP2 repeated 131 cells of up to 8 atoms within a median 2.5% for equal paths and 5% for equal times, though a tenth were over about 20% off, and the worst 73%. The finer settings moved the mean transverse magnetoresistance at 100 T nm by a median 0.3% of itself and up to 20%, where it's over 0.001%. HSE06's k-mesh is twice as coarse as the others', and neither it nor the phonons' meshes were tested.", "lab_check": "Our Hall coefficients missed their lab check, which was fixed beforehand for equal paths. In 15 nonmagnetic compounds at room temperature, two of them silicides and none an aluminide, the main method's differed from the measured ones by a median 59%, with one sign wrong, and 5 of 14 elements' signs were wrong too. For equal times the compounds' differed by 57%, with no sign wrong. With the phonons' own scattering they differed by 39%, with no sign wrong, in the 14 that gave a value. Most of the measurements are of films or were read off figures, and three doubtful ones were left out. Other studies of three of our worst misses, which we looked for only afterwards, differ from those used by up to tenfold and lie nearer to ours, so these figures may overstate our errors up to twofold.", "series": ["The Ca–Ge system: Hall coefficients"], "doubts": ["Some of these results are doubtful; see the notes after them."], "with_the_phonons'_scattering": "Its phonons weren't calculated, so its stability is unchecked too.", "Hall_coefficient_at_295_K_for_assumed_scattering_1e-10_m3_C": {"r²SCAN": {"equal_mean_free_paths": {"field along a": -82.4, "field along c": -50.3, "mean": -71.7}, "equal_relaxation_times": {"field along a": 50.9, "field along c": 5.83, "mean": 35.9}}, "PBEsol": {"equal_mean_free_paths": {"field along a": -42.3, "field along c": -34.1, "mean": -39.5}, "equal_relaxation_times": {"field along a": 15.6, "field along c": -25.5, "mean": 1.92}}, "LAK": {"equal_mean_free_paths": {"field along a": -122.0, "field along c": -53.3, "mean": -99.2}, "equal_relaxation_times": {"field along a": 108.0, "field along c": 57.1, "mean": 91.1}}, "HSE06": {"equal_mean_free_paths": {"field along a": -76.2, "field along c": -72.6, "mean": -75.0}, "equal_relaxation_times": {"field along a": 45.6, "field along c": -1.53, "mean": 29.9}}, "r²SCAN with spin–orbit coupling": {"equal_mean_free_paths": {"field along a": -82.7, "field along c": -50.1, "mean": -71.9}, "equal_relaxation_times": {"field along a": 50.7, "field along c": 5.82, "mean": 35.7}}}, "its_mean_for_equal_paths": {"sign": "All 5 methods with a value have it negative, though they share that assumption.", "range_across_methods_1e-10_m3_C": 59.7, "as_percent_of_their_mean_size": 84.0, "equal_times_give_the_opposite_sign_in": ["r²SCAN", "PBEsol", "LAK", "HSE06", "r²SCAN with spin–orbit coupling"]}, "by_band_in_r²SCAN_for_equal_paths": {"about": "The bands near the Fermi level, upwards in energy, but for those with next to no part. Two that a screw axis sticks together on a face of the zone count as one.", "bands": [{"percent_of_the_conductivity": 34.0, "part_of_the_mean_Hall_coefficient_1e-10_m3_C": 31.7}, {"percent_of_the_conductivity": 66.0, "part_of_the_mean_Hall_coefficient_1e-10_m3_C": -103.0}]}, "magnetoresistance": {"about": "The rise of the resistivity in a field, in % and to no finer than 0.001, for equal paths. It depends only on the field times the path. A mean is over fields and currents along x, y and z. These values have no lab check.", "transverse_mean": {"r²SCAN": {"100 T nm": 2.3, "1000 T nm": 120.0}, "PBEsol": {"100 T nm": 1.9, "1000 T nm": 89.0}, "LAK": {"100 T nm": 2.9, "1000 T nm": 130.0}, "HSE06": {"100 T nm": 2.2, "1000 T nm": 120.0}, "r²SCAN with spin–orbit coupling": {"100 T nm": 2.3, "1000 T nm": 120.0}}, "longitudinal_mean": {"r²SCAN": {"100 T nm": 0.69, "1000 T nm": 16.0}, "PBEsol": {"100 T nm": 0.55, "1000 T nm": 15.0}, "LAK": {"100 T nm": 0.94, "1000 T nm": 20.0}, "HSE06": {"100 T nm": 0.53, "1000 T nm": 11.0}, "r²SCAN with spin–orbit coupling": {"100 T nm": 0.7, "1000 T nm": 16.0}}, "in_r²SCAN_at_100_T_nm": {"field along x": {"current along x": 0.9, "current along y": 3.2, "current along z": 1.8}, "field along y": {"current along x": 3.1, "current along y": 1.0, "current along z": 1.8}, "field along z": {"current along x": 2.0, "current along y": 2.0, "current along z": 0.16}}}, "Fermi_surface": {"r²SCAN": {"rho_lambda_1e-16_ohm_m2": {"along a": 102.0, "along c": 139.0, "mean": 112.0}, "mean_speed_1e5_m_s": 5.12, "ballistic_conductance_1e15_S_m2": {"(0001)": 0.0556, "(10-10)": 0.0692, "(11-20)": 0.0698, "(10-11)": 0.0691}}, "PBEsol": {"rho_lambda_1e-16_ohm_m2": {"along a": 66.6, "along c": 92.7, "mean": 73.5}, "mean_speed_1e5_m_s": 5.38, "ballistic_conductance_1e15_S_m2": {"(0001)": 0.0839, "(10-10)": 0.106, "(11-20)": 0.107, "(10-11)": 0.106}}, "LAK": {"rho_lambda_1e-16_ohm_m2": {"along a": 134.0, "along c": 191.0, "mean": 149.0}, "mean_speed_1e5_m_s": 4.96, "ballistic_conductance_1e15_S_m2": {"(0001)": 0.0409, "(10-10)": 0.052, "(11-20)": 0.0534, "(10-11)": 0.0521}}, "HSE06": {"rho_lambda_1e-16_ohm_m2": {"along a": 108.0, "along c": 132.0, "mean": 115.0}, "mean_speed_1e5_m_s": 5.82, "ballistic_conductance_1e15_S_m2": {"(0001)": 0.0571, "(10-10)": 0.0665, "(11-20)": 0.0661, "(10-11)": 0.0669}}, "r²SCAN with spin–orbit coupling": {"rho_lambda_1e-16_ohm_m2": {"along a": 102.0, "along c": 140.0, "mean": 112.0}, "mean_speed_1e5_m_s": 5.1, "ballistic_conductance_1e15_S_m2": {"(0001)": 0.0555, "(10-10)": 0.0692, "(11-20)": 0.0698, "(10-11)": 0.0691}}}, "at_0_K": {"Hall_coefficient_1e-10_m3_C": {"r²SCAN": {"equal_mean_free_paths": {"field along a": -90.9, "field along c": -39.5, "mean": -73.8}, "equal_relaxation_times": {"field along a": 48.8, "field along c": 5.15, "mean": 34.3}}, "PBEsol": {"equal_mean_free_paths": {"field along a": -40.2, "field along c": -30.8, "mean": -37.1}, "equal_relaxation_times": {"field along a": 15.0, "field along c": -26.2, "mean": 1.26}}, "LAK": {"equal_mean_free_paths": {"field along a": -138.0, "field along c": -45.0, "mean": -107.0}, "equal_relaxation_times": {"field along a": 107.0, "field along c": 58.8, "mean": 91.0}}, "HSE06": {"equal_mean_free_paths": {"field along a": -77.8, "field along c": -89.5, "mean": -81.7}, "equal_relaxation_times": {"field along a": 43.5, "field along c": -6.91, "mean": 26.7}}, "r²SCAN with spin–orbit coupling": {"equal_mean_free_paths": {"field along a": -91.2, "field along c": -39.7, "mean": -74.0}, "equal_relaxation_times": {"field along a": 48.6, "field along c": 5.12, "mean": 34.1}}}, "largest_change_of_a_component_with_finer_meshes_and_sheets_in_r²SCAN": {"equal_mean_free_paths": {"1e-10_m3_C": 0.37, "percent_of_the_largest_component": 0.4}, "equal_relaxation_times": {"1e-10_m3_C": 0.046, "percent_of_the_largest_component": 0.1}}}, "copper_calculated_likewise": {"Hall_coefficient_at_295_K_1e-10_m3_C": {"with_the_phonons'_scattering": {"r²SCAN": -0.399, "PBEsol": -0.389, "RPBE": -0.477}, "equal_mean_free_paths": {"r²SCAN": -0.357, "PBEsol": -0.358, "LAK": -0.35, "HSE06": -0.375}, "equal_relaxation_times": {"r²SCAN": -0.452, "PBEsol": -0.453, "LAK": -0.444, "HSE06": -0.472}}, "transverse_magnetoresistance_at_100_T_nm_percent": {"r²SCAN": 0.027, "PBEsol": 0.027, "LAK": 0.027, "HSE06": 0.028}}, "structure_in_r²SCAN": {"conventional_cell": {"lengths_A": [3.9999, 3.9999, 10.152], "angles_deg": [90.0, 90.0, 120.0]}, "primitive_vectors_A": [[3.9999, 0.0, 0.0], [-1.9999, 3.464, 0.0], [0.0, 0.0, 10.152]], "fractional_sites": [["Ca", 0.3333, 0.6667, 0.0001], ["Ca", 0.6667, 0.3333, 0.5001], ["Ge", 0.0, 0.0, 0.2077], ["Ge", 0.0, 0.0, 0.7077], ["Ge", 0.3333, 0.6667, 0.3123], ["Ge", 0.6667, 0.3333, 0.8123]]}, "notes_on_the_results": {"doubts": ["The mean Hall coefficient's sign depends on the scattering: r²SCAN's for equal paths is the opposite of that for equal times, and so may be wrong."]}, "run_times": ["r²SCAN relaxation of the crystal, with a search for lower electronic states, in our DFT code (6 atoms): 37 s on 32 vCPUs (AMD EPYC).", "r²SCAN Fermi sheets at 295 K, with their orbits in a magnetic field, in our DFT code (6 atoms): 21 s on 16 vCPUs (Intel Xeon).", "r²SCAN Fermi sheets at 0 K, with their orbits in a magnetic field, in our DFT code, 2 runs (6 atoms): 16 to 17 s each on 16 vCPUs (AMD EPYC, Intel Xeon).", "PBEsol Fermi sheets at 295 K, with their orbits in a magnetic field, in our DFT code (6 atoms): 30 s on 16 vCPUs (AMD EPYC).", "PBEsol Fermi sheets at 0 K, with their orbits in a magnetic field, in our DFT code (6 atoms): 12 s on 16 vCPUs (Intel Xeon).", "LAK Fermi sheets at 295 K, with their orbits in a magnetic field, in our DFT code (6 atoms): 25 s on 16 vCPUs (AMD EPYC).", "LAK Fermi sheets at 0 K, with their orbits in a magnetic field, in our DFT code (6 atoms): 21 s on 16 vCPUs (Intel Xeon).", "HSE06 Fermi sheets at 295 K, with their orbits in a magnetic field, in our DFT code (6 atoms): 47 s on 16 vCPUs (AMD EPYC).", "HSE06 Fermi sheets at 0 K, with their orbits in a magnetic field, in our DFT code (6 atoms): 56 s on 16 vCPUs (Intel Xeon).", "r²SCAN with spin–orbit coupling Fermi sheets at 295 K, with their orbits in a magnetic field, in our DFT code (6 atoms): 115 s on 16 vCPUs (AMD EPYC).", "r²SCAN with spin–orbit coupling Fermi sheets at 0 K, with their orbits in a magnetic field, in our DFT code (6 atoms): 94 s on 16 vCPUs (Intel Xeon)."]}